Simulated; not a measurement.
{"material": "amorphous Al₃₄B₃₃Si₃₃ oxide", "family": "silicate glasses and oxynitrides", "design": {"base": "Si", "second": "Al", "second_percent": 34, "third": "B", "third_percent": 33, "fourth": null, "fourth_percent": 0, "nitrogen": 0}, "nominal_atomic_percent": {"Al": 12.76, "B": 12.38, "O": 62.48, "Si": 12.38}, "method": "One cell of this glass, which learned potentials quenched from the melt and DFT then relaxed. One cell's values scatter about the glass's. Springs kept the hot anions from pairing. So fast a quench leaves more disorder than a real glass has, and the composition may really crystallise or unmix. VASP then calculated the cells in r²SCAN+rVV10 at one k-point, without spin. A cell counts as relaxed if no force is over 0.15 eV/Å. A learned potential proposes how the ions follow a strain or a field, and directions in which it slides are pinned. That can leave one cell's modulus a fifth too high. The moduli are Voigt's averages, an upper bound. Neighbours are counted within 1.32 times the cation's usual distance to its three nearest anions, and their means are over the cations. The mean bond length averages each kind of bond's median. The formation energy is from the elements' crystals and molecules, whose runs had their own cutoff and k-meshes, with no correction. The electrons' responses are plain r²SCAN's. The spectrum is of independent electrons on a finer mesh, with the empty bands raised by HSE06's shift. Tauc's line is fitted where α is 30,000 to 200,000 per cm, and no gap is given where it ends well below the cells' lowest transitions. The index is at 633 nm, from ε∞ in a finite field, with that spectrum's dispersion.", "check_against_measurements": {"summary": "Against measurements on dense films and bulk glasses of oxides and oxynitrides, this method's mean error, and its root-mean-square error in a change, were: density 1% low and 5% (45 cases); Young's modulus 18% low and 21% (29 cases); index 1% high and 3% (34 cases); dielectric constant κ 3% low and 37% (76 cases); Tauc gap 13% low and 23% (31 cases, and 1 with no value). Over amorphous materials of all sorts, they were 1% high and 2% for 50 bond lengths, and 1% high and 13% for 53 coordination numbers. No formation energy or thermal conductivity was compared.", "properties": {"density": {"bar": "met", "least_change_taken_as_resolved": "12%"}, "Young's modulus": {"bar": "missed, with an error in a change of 21% (23% among films), against a bar of 11% and 64% for predicting no change", "least_change_taken_as_resolved": "26%"}, "refractive index": {"bar": "missed, with an error in a change of 4.1% among films, against a bar of 3.5% and 19% for predicting no change", "least_change_taken_as_resolved": "7%"}, "dielectric constant κ": {"bar": "missed, with an error in a change of 37% (45% among films), against a bar of 15% and 90% for predicting no change", "least_change_taken_as_resolved": "57%"}, "Tauc gap": {"bar": "missed, with an error in a change of 23%, against a bar of 9% and 39% for predicting no change", "least_change_taken_as_resolved": "26%"}, "mean bond length": {"bar": "missed, with an error in a change of 2.7% among films, against a bar of 2% and 22% for predicting no change", "least_change_taken_as_resolved": "4%"}, "mean coordination number": {"bar": "missed, with an error in a change of 13% (15% among films), against a bar of 10% and 69% for predicting no change", "least_change_taken_as_resolved": "17%"}}}, "atoms_in_the_cell": {"Al": 13, "B": 13, "O": 63, "Si": 12}, "density_g_per_cm3": 2.45, "youngs_modulus_gpa": 82.949, "mean_coordination": 3.842, "mean_bond_length_angstrom": 1.631, "formation_energy_ev_per_atom": -2.874, "static_dielectric_constant": 5.138, "refractive_index": 1.544, "tauc_gap_ev": 7.116, "bulk_modulus_gpa": 57.225, "shear_modulus_gpa": 32.958, "electronic_dielectric_constant": 2.356, "hse06_gap_between_levels_at_gamma_ev": 6.117, "failures": [], "structure_from_the_learned_potential": {"cubic_cell_side_angstrom": 10.763, "positions_angstrom": {"Al": [[9.199, 4.988, 2.424], [7.262, 6.419, 1.184], [6.847, 1.317, 5.299], [10.454, 4.959, 5.703], [1.671, 0.386, 0.01], [8.566, 8.293, 3.01], [8.653, 3.078, 6.715], [7.071, 9.317, 0.422], [7.978, 0.645, 2.85], [1.608, 8.48, 9.811], [7.414, 4.715, 5.033], [9.976, 10.032, 0.856], [9.356, 8.647, 8.939]], "B": [[0.71, 4.222, 3.247], [7.459, 3.758, 0.33], [2.209, 0.134, 7.926], [2.293, 2.403, 3.375], [3.06, 2.087, 6.784], [5.268, 10.365, 6.887], [0.703, 2.568, 6.691], [7.684, 1.308, 0.143], [4.969, 2.969, 7.633], [1.431, 3.285, 10.26], [5.701, 8.78, 2.989], [8.874, 9.857, 4.917], [10.317, 2.999, 8.83]], "O": [[6.28, 5.909, 5.462], [5.47, 9.859, 0.055], [0.752, 5.766, 6.835], [5.468, 0.396, 5.837], [3.563, 1.965, 3.555], [10.701, 3.705, 2.142], [6.928, 8.656, 2.226], [1.44, 10.624, 6.838], [4.146, 9.556, 6.983], [1.919, 2.432, 6.099], [7.584, 0.326, 1.109], [9.925, 9.972, 8.009], [9.078, 3.266, 8.407], [8.718, 8.53, 4.705], [7.858, 10.734, 4.504], [5.75, 6.14, 1.899], [8.016, 1.256, 6.916], [6.688, 5.628, 8.817], [2.487, 7.698, 8.021], [2.021, 2.111, 10.536], [6.902, 7.532, 10.578], [0.446, 8.288, 6.348], [7.661, 0.918, 9.619], [9.299, 9.774, 2.429], [8.788, 4.909, 6.14], [4.049, 7.1, 6.099], [4.938, 1.321, 1.393], [2.082, 10.227, 9.129], [10.73, 5.176, 3.895], [2.291, 7.161, 10.682], [10.433, 3.114, 5.945], [5.97, 2.221, 8.139], [6.228, 3.809, 10.527], [10.648, 0.964, 0.871], [6.382, 1.566, 3.486], [5.576, 8.055, 4.115], [0.688, 9.493, 0.168], [8.797, 9.251, 10.534], [7.187, 3.055, 5.625], [2.962, 10.456, 0.91], [4.611, 4.074, 8.322], [0.503, 2.327, 8.01], [5.143, 3.723, 2.547], [2.079, 4.498, 10.196], [4.144, 5.802, 3.916], [5.233, 7.723, 8.433], [0.043, 3.373, 10.037], [8.806, 6.785, 2.136], [8.013, 2.547, 0.595], [0.182, 7.655, 8.869], [3.185, 5.311, 1.622], [4.22, 2.729, 6.506], [7.948, 4.565, 3.437], [7.985, 7.866, 8.247], [4.81, 9.694, 2.585], [1.903, 3.731, 3.613], [3.075, 1.189, 7.821], [6.181, 10.355, 7.942], [1.293, 1.59, 2.906], [8.142, 4.869, 0.787], [4.421, 5.746, 10.18], [9.299, 1.748, 3.001], [9.991, 10.441, 5.43]], "Si": [[4.512, 10.511, 1.165], [4.026, 8.008, 7.408], [10.634, 1.943, 2.189], [0.04, 9.839, 6.681], [4.562, 5.235, 2.469], [6.999, 0.974, 8.149], [2.932, 5.713, 0.071], [6.701, 7.237, 8.93], [5.047, 6.709, 4.89], [0.959, 7.224, 7.44], [5.475, 4.784, 9.471], [5.004, 2.145, 2.774]]}}, "structure_relaxed_by_dft": {"cubic_cell_side_angstrom": 10.756, "positions_angstrom": {"Al": [[9.19, 4.99, 2.409], [7.254, 6.433, 1.193], [6.841, 1.317, 5.293], [10.444, 4.956, 5.696], [1.669, 0.376, 0.006], [8.567, 8.287, 3.017], [8.646, 3.074, 6.704], [7.07, 9.314, 0.434], [7.962, 0.663, 2.855], [1.609, 8.475, 9.792], [7.407, 4.71, 5.027], [9.975, 10.024, 0.864], [9.354, 8.649, 8.94]], "B": [[0.714, 4.226, 3.249], [7.448, 3.763, 0.331], [2.231, 0.131, 7.918], [2.293, 2.4, 3.391], [3.075, 2.082, 6.765], [5.259, 10.362, 6.884], [0.706, 2.558, 6.684], [7.684, 1.307, 0.145], [4.985, 2.974, 7.608], [1.426, 3.276, 10.258], [5.698, 8.774, 2.992], [8.867, 9.854, 4.924], [10.3, 2.993, 8.827]], "O": [[6.272, 5.898, 5.463], [5.47, 9.849, 0.057], [0.751, 5.75, 6.835], [5.459, 0.397, 5.83], [3.565, 1.959, 3.556], [10.694, 3.704, 2.142], [6.93, 8.641, 2.229], [1.459, 10.61, 6.83], [4.135, 9.551, 6.986], [1.924, 2.419, 6.09], [7.577, 0.326, 1.12], [9.933, 9.969, 8.007], [9.062, 3.258, 8.398], [8.697, 8.524, 4.714], [7.857, 10.737, 4.501], [5.737, 6.149, 1.896], [8.025, 1.249, 6.902], [6.689, 5.628, 8.816], [2.48, 7.698, 8.025], [2.011, 2.1, 10.537], [6.901, 7.533, 10.575], [0.451, 8.278, 6.342], [7.663, 0.911, 9.615], [9.304, 9.765, 2.437], [8.778, 4.9, 6.136], [4.038, 7.094, 6.102], [4.936, 1.324, 1.385], [2.095, 10.214, 9.12], [10.724, 5.18, 3.895], [2.273, 7.157, 10.678], [10.43, 3.114, 5.937], [5.987, 2.227, 8.12], [6.214, 3.809, 10.522], [10.644, 0.961, 0.878], [6.375, 1.564, 3.482], [5.561, 8.045, 4.116], [0.68, 9.492, 0.146], [8.791, 9.253, 10.533], [7.177, 3.051, 5.615], [2.954, 10.446, 0.917], [4.62, 4.077, 8.299], [0.504, 2.323, 8.007], [5.139, 3.723, 2.537], [2.072, 4.492, 10.187], [4.133, 5.792, 3.918], [5.231, 7.719, 8.43], [0.035, 3.369, 10.034], [8.807, 6.784, 2.138], [8.008, 2.551, 0.59], [0.175, 7.65, 8.863], [3.179, 5.306, 1.617], [4.234, 2.727, 6.48], [7.951, 4.556, 3.435], [7.983, 7.875, 8.24], [4.815, 9.698, 2.587], [1.905, 3.731, 3.619], [3.098, 1.19, 7.814], [6.176, 10.355, 7.938], [1.285, 1.586, 2.927], [8.127, 4.879, 0.788], [4.408, 5.747, 10.163], [9.287, 1.757, 3.003], [9.994, 10.433, 5.427]], "Si": [[4.507, 10.506, 1.163], [4.02, 8.002, 7.41], [10.628, 1.942, 2.197], [0.055, 9.834, 6.676], [4.556, 5.234, 2.467], [7.01, 0.976, 8.142], [2.923, 5.71, 0.068], [6.7, 7.238, 8.927], [5.037, 6.702, 4.892], [0.956, 7.211, 7.439], [5.468, 4.784, 9.462], [4.999, 2.146, 2.769]]}}, "run_times": ["melt and quench on the learned potential PET-MAD-S 1.6 (with VASP's single points, to correct its pressure), 6 runs (96 to 104 atoms): 5,415 to 9,594 s each on 4 vCPUs (AMD EPYC, Intel Xeon).", "r²SCAN+rVV10 relaxation in VASP, 6 runs (96 to 104 atoms): 299 to 789 s each on 16 vCPUs (AMD EPYC, Intel Xeon).", "r²SCAN response to a field in VASP, 4 runs (99 to 104 atoms): 935 to 1,406 s each on 16 vCPUs (AMD EPYC, Intel Xeon).", "r²SCAN response to a field in VASP (again, by damped steps, as the Born charges had missed their sum rule), 4 runs (99 to 104 atoms): 1,460 to 1,967 s each on 16 vCPUs (AMD EPYC, Intel Xeon).", "r²SCAN+rVV10 force constants in VASP, 4 runs (99 to 104 atoms): 338 to 719 s each on 16 vCPUs (AMD EPYC, Intel Xeon).", "r²SCAN+rVV10 elastic constants in VASP, 6 runs (96 to 104 atoms): 774 to 1,507 s each on 16 vCPUs (AMD EPYC, Intel Xeon).", "HSE06 levels in VASP, 4 runs (99 to 104 atoms): 114 to 183 s each on 16 vCPUs (AMD EPYC).", "r²SCAN optical spectrum in VASP, 4 runs (99 to 104 atoms): 418 to 1,124 s each on 16 vCPUs (AMD EPYC)."]}